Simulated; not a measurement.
{"formula": "C21H14O5", "space_group": "P-1", "property": "relaxed structure and formation energy", "method": {"name": "r²SCAN+rVV10", "program": "dft", "known_error": "On molecular and organic crystals with hydrogen in our tests, none with a Hubbard U, it put 14 formation energies 0.1 eV per atom below their measured enthalpies, and made volumes 5% too small, on average. Its competing phases and elements may have used any of our builds. Put on one zero, their energies agreed within 0.13 meV per atom in nine of ten, but about one magnetic run in fifty ended in another state."}, "notes": ["The hull is built from a list of measured and predicted phases of these elements, in the same method. Most of those were relaxed by a learned potential and then loosely by DFT, which in a few left the potential's cell as it was.", "The formation energy leaves out zero-point energy, which matters with so much hydrogen.", "The cohesive energy is relative to free atoms, and not to free molecules.", "An organic compound can lie far above the hull and still keep, since its bonds change only over high barriers.", "The groups are judged by their atoms' distances, and leave out bonds to metals.", "A label such as C1 counts that element's sites, in the structure's order.", "The formation energy is relative to graphite, H₂ molecules and O₂ molecules.", "Our list of phases has no other structure of this formula, so none was compared.", "In a crystal of molecules, the gap in r²SCAN+rVV10 was typically 35 to 45% narrower than by G₀W₀ in our tests."], "structure": {"cell": {"a": 7.794, "b": 8.237, "c": 12.431, "alpha": 91.01, "beta": 107.38, "gamma": 108.05}, "sites": [["C", "2i", 0.018, 0.2699, 0.0842], ["C", "2i", 0.0226, 0.2741, 0.9717], ["C", "2i", 0.119, 0.6551, 0.417], ["C", "2i", 0.1486, 0.3915, 0.1733], ["C", "2i", 0.1314, 0.8575, 0.1113], ["C", "2i", 0.1747, 0.4049, 0.9521], ["C", "2i", 0.1638, 0.864, 0.5763], ["C", "2i", 0.1764, 0.8375, 0.4684], ["C", "2i", 0.2054, 0.4219, 0.8394], ["C", "2i", 0.2235, 0.0274, 0.6349], ["C", "2i", 0.2519, 0.9828, 0.4167], ["C", "2i", 0.2522, 0.9876, 0.9632], ["C", "2i", 0.2601, 0.9843, 0.0799], ["C", "2i", 0.2635, 0.9868, 0.3027], ["C", "2i", 0.29, 0.5223, 0.1514], ["C", "2i", 0.3031, 0.5267, 0.0422], ["C", "2i", 0.3097, 0.1696, 0.589], ["C", "2i", 0.3291, 0.1449, 0.4832], ["C", "2i", 0.3815, 0.1259, 0.274], ["C", "2i", 0.4142, 0.1273, 0.162], ["C", "2i", 0.4793, 0.2809, 0.3519], ["H", "2i", 0.036, 0.4029, 0.614], ["H", "2i", 0.1085, 0.7518, 0.6159], ["H", "2i", 0.1362, 0.3795, 0.2576], ["H", "2i", 0.106, 0.4773, 0.7848], ["H", "2i", 0.1738, 0.5807, 0.4824], ["H", "2i", 0.1864, 0.2993, 0.795], ["H", "2i", 0.1737, 0.6445, 0.3474], ["H", "2i", 0.2105, 0.0427, 0.7187], ["H", "2i", 0.3481, 0.508, 0.85], ["H", "2i", 0.3612, 0.2998, 0.6311], ["H", "2i", 0.3931, 0.6198, 0.2192], ["H", "2i", 0.4171, 0.6284, 0.0267], ["H", "2i", 0.4166, 0.2501, 0.1293], ["H", "2i", 0.4457, 0.8839, 0.8294], ["O", "2i", 0.1156, 0.8548, 0.8859], ["O", "2i", 0.1448, 0.8475, 0.2237], ["O", "2i", 0.3588, 0.0973, 0.9272], ["O", "2i", 0.4058, 0.5913, 0.664], ["O", "2i", 0.4293, 0.2889, 0.448]], "relaxed_in": "r²SCAN+rVV10", "before_relaxation": {"source": "a measured one from the Crystallography Open Database", "space_group": "P-1", "cell": {"a": 8.052, "b": 8.492, "c": 12.544, "alpha": 91.44, "beta": 106.32, "gamma": 109.49}, "sites": [["C", "2i", 0.0082, 0.2643, 0.0816], ["C", "2i", 0.0143, 0.2679, 0.9711], ["C", "2i", 0.1242, 0.6619, 0.4136], ["C", "2i", 0.1341, 0.3828, 0.1696], ["C", "2i", 0.1374, 0.8635, 0.1109], ["C", "2i", 0.1665, 0.3971, 0.953], ["C", "2i", 0.1696, 0.8675, 0.5721], ["C", "2i", 0.1794, 0.8404, 0.4649], ["C", "2i", 0.2035, 0.4121, 0.8421], ["C", "2i", 0.2291, 0.0263, 0.6307], ["C", "2i", 0.2525, 0.985, 0.4141], ["C", "2i", 0.2587, 0.9923, 0.965], ["C", "2i", 0.2632, 0.989, 0.0809], ["C", "2i", 0.2656, 0.9909, 0.3006], ["C", "2i", 0.274, 0.5117, 0.149], ["C", "2i", 0.2895, 0.5164, 0.0423], ["C", "2i", 0.3116, 0.1662, 0.5858], ["C", "2i", 0.3273, 0.1424, 0.4798], ["C", "2i", 0.3808, 0.1276, 0.2723], ["C", "2i", 0.414, 0.1302, 0.1618], ["C", "2i", 0.4759, 0.2808, 0.3499], ["H", "2i", 0.0082, 0.3865, 0.6167], ["H", "2i", 0.1207, 0.7744, 0.6061], ["H", "2i", 0.1247, 0.3758, 0.2417], ["H", "2i", 0.1261, 0.465, 0.796], ["H", "2i", 0.1669, 0.5978, 0.4699], ["H", "2i", 0.1769, 0.3019, 0.8055], ["H", "2i", 0.1786, 0.6603, 0.3548], ["H", "2i", 0.2133, 0.0384, 0.7007], ["H", "2i", 0.3312, 0.479, 0.8539], ["H", "2i", 0.3555, 0.2736, 0.6252], ["H", "2i", 0.3578, 0.5954, 0.2068], ["H", "2i", 0.3865, 0.6031, 0.03], ["H", "2i", 0.4172, 0.2368, 0.1346], ["H", "2i", 0.4675, 0.8813, 0.8308], ["O", "2i", 0.1263, 0.8603, 0.8887], ["O", "2i", 0.1491, 0.8518, 0.2226], ["O", "2i", 0.3646, 0.0999, 0.9305], ["O", "2i", 0.4116, 0.5929, 0.6654], ["O", "2i", 0.4254, 0.288, 0.4449]]}}, "values": {"formation_energy_eV_per_atom": -0.211, "energy_above_hull_meV_per_atom": 221, "cohesive_energy_eV_per_atom": 5.43, "band_gap_eV": 2.39, "gap_is_direct": false, "least_direct_gap_eV": 2.5, "density_g_per_cm3": 1.6, "volume_Å3_per_atom": 8.98, "magnetic_order": "none", "covalent_groups_of_non_metals_per_formula_unit": {"C21H14O5": 1}, "dimensions_of_bonding": 0, "is_polar": false, "nearest_neighbours_Å": {"C–H": 1.08, "C–O": 1.22, "C–C": 1.36}, "neighbours": {"C1, C5, C14 and C18": "1 O at 1.36 to 1.38 Å and 2 C at 1.36 to 1.45 Å", "C2, C6, C8, C11, C13 and C19": "3 C at 1.36 to 1.50 Å", "C3 and C9": "3 H at 1.09 Å and 1 C at 1.49 to 1.50 Å", "C4, C7, C10, C15, C16 and C17": "1 H at 1.08 to 1.09 Å and 2 C at 1.38 to 1.39 Å (C–C–C 119 to 122°)", "C12 and C21": "2 O (1 at 1.22 and 1 at 1.37 Å) and 1 C at 1.43 to 1.44 Å", "C20": "2 H at 1.09 and 1.10 Å (106° apart) and 2 C at 1.49 Å (C–C–C 110°)", "H1, H2, H3, H4, H5, H6, H7, H8, H9, H10, H11, H12, H13 and H14": "1 C at 1.08 to 1.10 Å", "O1, O2 and O5": "2 C at 1.36 to 1.38 Å (119 to 122° apart)", "O3 and O4": "1 C at 1.22 Å"}, "lowest_mixture_of_other_formulas": [{"formula": "C", "share_of_atoms": 0.5}, {"formula": "H2O", "space_group": "R-3", "share_of_atoms": 0.375, "formation_energy_eV_per_atom": -1.067, "structure_is_from": "the Materials Project"}, {"formula": "CH4", "space_group": "I-43m", "share_of_atoms": 0.125, "formation_energy_eV_per_atom": -0.258, "structure_is_from": "the Materials Project"}], "energy_above_that_mixture_meV_per_atom": 221}, "measured": ["Measured at an unlisted temperature: a = 8.052 Å, b = 8.492 Å, c = 12.544 Å, α = 91.44°, β = 106.32° and γ = 109.49° (Acta Crystallographica E, 2006; COD 2207753). The relaxed volume is 6.6% smaller. In the measured cell, the relaxed fractional coordinates put every atom but H within 0.13 Å of its measured place, and every H within 0.29 Å. A measured place of H is often rough, above all where it was found with X-rays, which hardly see H and put it too near the atom that it is bonded to."], "notes_on_the_results": {"notes": ["DFT reaches this structure both by itself and after a learned potential has taken the relaxation's first steps. No distortion of lower symmetry was looked for, except any that an order of spins or orbitals brings, so the crystal may be unstable against one.", "Its volume ends 7% smaller than in the measured structure from which it began. The calculation leaves out thermal and zero-point expansion.", "The strongest bonds, judged by their lengths, form separate C₂₁H₁₄O₅ groups, and the shortest contact between those is H–H at 2.15 Å. Between atoms other than H it is C–O at 3.15 Å.", "No moments survive from a start with parallel spins.", "The band gap is indirect, from the zone-boundary point k = (0.5, 0, 0) to the zone-boundary point k = (0, 0.5, 0). The least direct gap lies at a point near k = (−0.06, 0.47, 0.2). Here k is in the reciprocal axes of the conventional cell."]}, "run_times": {"relaxation_and_ground_state": ["The learned potential PET-MAD, first guess at the structure, which DFT may not use (80 atoms): 41 s on 4 vCPUs (AMD EPYC).", "r²SCAN+rVV10 single point, 2 runs (80 atoms, 18 k-points, spin-polarised): 11 to 23 s each on 16 vCPUs.", "r²SCAN+rVV10 relaxation, 4 runs (80 atoms): from 21 s (18 k-points, 2 steps) to 65 s (18 k-points, 15 steps) on 16 vCPUs (Intel Xeon), summing to 2.4 min.", "r²SCAN+rVV10 single point with band energies, 3 runs (80 atoms, 18 k-points): from 11 s (bands at 15 k-points) to 24 s (bands at 95 k-points) on 16 vCPUs, summing to 58 s.", "Together these used 66 vCPU-minutes."]}}